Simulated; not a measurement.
{"formula": "Sr3InP3", "space_group": "Cmce", "property": "spin–orbit splittings at the band edges", "method": {"name": "r²SCAN with spin–orbit coupling", "program": "dft", "known_error": "In our tests on 11 semiconductors with no atom heavier than tellurium, r²SCAN's split-off energies were typically 5% under the measured ones (in Carrier and Wei, arXiv:cond-mat/0403409), while its gaps are usually too narrow, and its spin splittings have had only one test against measurement (Sakano et al., arXiv:1205.3005)."}, "notes": ["The bands, and so the gap, were made self-consistent with spin–orbit coupling, with no atom moved.", "The crystal has an inversion, which with time reversal keeps every level twofold, so no band's spins are split."], "caution": "The crystal's structure or ground state is in some doubt; see the notes after the results.", "values": {"r²SCAN_gap_without_the_coupling_eV": 1.06, "r²SCAN_gap_with_the_coupling_eV": 1.06, "valence_top_at": "Γ", "conduction_bottom_at": "Γ", "valence_spin_splitting_meV": 0, "valence_spin_splitting_coefficient_α_eV_Å": 0, "conduction_spin_splitting_meV": 0, "conduction_spin_splitting_coefficient_α_eV_Å": 0}, "structure": {"cell": {"a": 18.961, "b": 6.71, "c": 12.452}, "sites": [["Sr", "8f", 0, 0.1669, 0.1493], ["Sr", "16g", 0.178, 0.1771, 0.8681], ["In", "8d", 0.4111, 0, 0], ["P", "8f", 0, 0.2199, 0.3934], ["P", "16g", 0.1613, 0.2229, 0.6235]], "relaxed_in": "r²SCAN+rVV10", "starting_structure": "a guess, made by putting other elements into another crystal's structure, and relaxing or resizing it with learned potentials"}, "ground_state": {"method": "r²SCAN+rVV10", "program": "dft", "energy_above_hull_meV_per_atom": 48, "magnetic_order": "none"}, "notes_on_the_results": {"notes": ["Without the coupling, neither edge is a threefold level that lies clear of the other bands, so no split-off energy is given.", "The remaining notes are on the crystal's structure and ground state.", "The crystal lies 48 meV per atom above another structure of this formula, a measured one (COD 7222864) in space group Pnma.", "At its size, the gap in r²SCAN+rVV10 is typically 20 to 40% too narrow, by our tests, and can be under half the real one."]}, "run_times": {"this_property": ["r²SCAN single point (28 atoms, 12 k-points): 34 s on 4 vCPUs (Intel Xeon).", "r²SCAN single point (28 atoms, 48 k-points): 7 s on 16 vCPUs (AMD EPYC).", "r²SCAN single point with band energies (28 atoms, 12 k-points, bands at 38 k-points): 66 s on 16 vCPUs (Intel Xeon).", "r²SCAN single point with band energies (28 atoms, 12 k-points, bands at 4 k-points): 38 s on 4 vCPUs (Intel Xeon).", "r²SCAN+SOC single point with band energies (28 atoms, 12 k-points, with a search for the band edges over many further k-points): 18 s on 16 vCPUs (AMD EPYC).", "Together these used 29 vCPU-minutes."]}}